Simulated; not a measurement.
{"formula": "FeP2O7", "space_group": "P2_1/m", "property": "magnetic ground state among collinear orders", "method": {"name": "r²SCAN+U (U = 2.5 eV on Fe)", "program": "dft", "known_error": "On oxides and halides with a U in our tests, it told rightly whether a magnet has a net moment or is an antiferromagnet in 158 of 184, missed measured ordered moments by 0.3 μB on average, and gave an order to 10 of 11 that really have none. Its competing phases and elements may have used one too. Put on one zero, their energies agreed within 0.13 meV per atom in nine of ten, but about one magnetic run in fifty ended in another state."}, "notes": ["The moments are spins alone, and a site's is that within a sphere whose radius is about 0.4 of its atom's shortest bond.", "A label such as O1 counts that element's sites, in the structure's order."], "caution": "Some of these results are doubtful; see the notes after them.", "values": {"magnetic_order": "ferromagnetic", "kind_of_order_is_decided_in_this_method": false, "net_moment_μB_per_formula_unit": 6.0, "magnetisation_T": 0.5, "site_moments_μB": {"Fe": 4.09, "O1": 0.15, "O2": 0.18, "O3": 0.04, "O4": 0.23, "O5": 0.21}, "spin_polarisation_at_fermi_level_percent": -100, "whole_band_gap_of_the_insulating_spin_eV": 6.82, "list_of_orders": [{"order": "parallel spins", "energy_meV_per_magnetic_atom": 0}, {"order": "spins opposed in none of the Fe–Fe pairs at 5.21 Å, none at 5.25 Å and all at 5.99 Å", "energy_meV_per_magnetic_atom": 3.3}, {"order": "spins opposed in none of the Fe–Fe pairs at 5.21 Å, all at 5.25 Å and all at 5.99 Å", "energy_meV_per_magnetic_atom": 16.4}, {"order": "spins opposed in all of the Fe–Fe pairs at 5.21 Å, none at 5.25 Å and none at 5.99 Å", "energy_meV_per_magnetic_atom": 17.4}]}, "structure": {"cell": {"a": 6.749, "b": 5.28, "c": 8.37, "beta": 108.99}, "sites": [["Fe", "2e", 0.2041, 0.25, 0.2724], ["P", "2e", 0.1178, 0.25, 0.8408], ["P", "2e", 0.4456, 0.25, 0.6833], ["O", "2e", 0.1371, 0.25, 0.0244], ["O", "2e", 0.2618, 0.25, 0.5215], ["O", "2e", 0.3526, 0.25, 0.8364], ["O", "4f", 0.0126, 0.0138, 0.7485], ["O", "4f", 0.4205, 0.5152, 0.2941]], "relaxed_in": "r²SCAN+U (U = 2.5 eV on Fe)", "starting_structure": "a calculated one from the Alexandria database"}, "ground_state": {"method": "r²SCAN+U", "program": "dft", "energy_above_hull_meV_per_atom": 105}, "notes_on_the_results": {"notes": ["By their coarse meshes of k-points, the list's energies can be several meV off.", "The polarisation is averaged over about 0.1 eV, and is negative since it favours the minority spin.", "Another structure of this formula, one from the Materials Project in space group P2_1/c, lies 8 meV per atom below the crystal.", "The magnetic order is undecided, since the lowest states are too close to rank with confidence. One of them has opposed spins and no net moment, and the values are for another.", "This is the lowest state found from 11 collinear starts. The list's distances and energies, per Fe, are from rougher runs with fewer k-points, on the structure relaxed from parallel spins. With the full k-points, and relaxed only where that promised a gain, the best other state lies 3.5 meV per Fe higher. The list leaves out further states, from +18.9 up.", "The electrons with a U may settle in several states, and this is the lowest that a search found in this cell.", "It is a half-metal, with its gap in the majority spin.", "The crystal comes out as a metal with its U, which suits insulators: a U favours moments, and an order of charges or orbitals that would open a gap can be missed."]}}